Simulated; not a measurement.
{"formula": "CsAlMo2O8", "space_group": "P-3m1", "property": "band gap", "method": {"name": "HSE06, without phonons or spin–orbit coupling, but for the values that name the coupling", "program": "dft"}, "structure": {"cell": {"a": 5.579, "c": 8.07}, "sites": [["Cs", "1a", 0, 0, 0], ["Al", "1b", 0, 0, 0.5], ["Mo", "2d", "1/3", "2/3", 0.2957], ["O", "2d", "1/3", "2/3", 0.0821], ["O", "6i", 0.1584, 0.8416, 0.3629]], "relaxed_in": "r²SCAN", "starting_structure": "a measured one from the Crystallography Open Database"}, "values": {"band_gap_eV": 5.42, "gap_type": "direct", "valence_top_at": "Γ", "conduction_bottom_at": "Γ", "least_direct_gap_eV": 5.42, "band_gap_with_spin_orbit_eV": 5.42}, "ground_state": {"method": "r²SCAN", "program": "dft", "energy_above_hull_meV_per_atom": 0, "band_gap_eV": 4.36, "magnetic_order": "none"}, "notes_on_the_results": {"notes": ["Spin–orbit coupling doesn't change the gap in r²SCAN on this structure, and so is taken not to change HSE06's."], "on_the_method": {"known_error": "In our tests on 35 oxides of early transition metals to which it gave over 4 eV, HSE06's gap was always wider than the measured one, mostly an edge of absorption, by 1.0 eV on average."}}, "run_times": {"this_property": ["HSE06 single point with band energies (12 atoms, 36 k-points, bands at 4 k-points): 17 s on 16 vCPUs (AMD EPYC).", "r²SCAN+SOC single point with band energies (12 atoms, 48 k-points, with a search for the band edges over many further k-points): 11 s on 16 vCPUs (AMD EPYC).", "Together these used 7.5 vCPU-minutes.", "Of these, the runs added for a study of the band edges with spin–orbit coupling (methods run: r²SCAN+SOC) used 2.9 vCPU-minutes.", "A calculation may also rest on runs that weren't added for it."]}}